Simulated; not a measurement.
{"formula": "Y3MnC3", "space_group": "Cmcm", "property": "Bader charges", "method": {"name": "r²SCAN, with Bader's analysis of the density", "program": "our DFT code", "known_error": "In our tests on over 100 crystals, our DFT code's and VASP's mean charges of an element differed by 0.01 e in the median, and by about 0.3 e at most, in perchlorates, where our DFT code's match a calculation with all the electrons."}, "notes": ["Sites are numbered by element in the order of the structure's list, and are given only where an element's atoms differ by 0.05 e or more.", "A Bader charge is not an oxidation state: in a salt it's usually smaller, and in an alloy it also counts how the atoms share the space.", "Our own script averages the atoms' charges, and gives any maximum of the density on a bond between two like atoms of a non-metal or metalloid to those atoms.", "Electrons between the atoms, as in an electride, count as an atom's unless the density has a maximum there.", "The remaining notes are on the crystal's structure and ground state.", "r²SCAN can give a metal moments that are too large, or that the real one lacks, and can choose the wrong order."], "values": {"mean_charges_e": {"Y": 1.71, "Mn": 0.41, "C": -1.85}, "charges_of_unlike_sites_e": {"Y1": 1.68, "Y2": 1.73, "C1": -1.89, "C2": -1.83}, "mean_basin_volumes_Å3": {"Y": 15.0, "Mn": 14.9, "C": 17.3}}, "structure": {"cell": {"a": 8.469, "b": 10.344, "c": 5.102}, "sites": [["Y", "4c", 0, 0.1077, 0.25], ["Y", "8g", 0.2104, 0.3802, 0.25], ["Mn", "4c", 0, 0.6969, 0.25], ["C", "4c", 0, 0.8743, 0.25], ["C", "8g", 0.1945, 0.6272, 0.25]], "relaxed_in": "r²SCAN", "starting_structure": "a calculated one from the Alexandria database"}, "ground_state": {"method": "r²SCAN", "program": "our DFT code", "energy_above_hull_meV_per_atom": 22, "magnetic_order": "antiferromagnetic"}, "run_times": {"this_property": ["Our DFT code, r²SCAN single point with Bader charges (28 atoms, 210 k-points, spin-polarised): 71 s on 16 vCPUs (AMD EPYC)."]}}